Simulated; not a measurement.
{"formula": "PbBiFeTiO6", "space_group": "Imm2", "property": "effective masses", "method": {"name": "r²SCAN+U without spin–orbit coupling or phonons, as the bare bands' conductivity masses, averaged over each edge's carriers at 300 K", "program": "The DFT code and BoltzTraP2 26.3.1", "known_error": "We have no test on magnets, whose masses depend strongly on the functional and the U."}, "notes": ["A carrier's mass is the harmonic mean over directions.", "The distance to the next band is the least at one k-point, among the states within 0.1 eV of the edge.", "Spin–orbit coupling on its heavy atoms can change the masses markedly.", "The moments are held in their order, which a real crystal may have lost at 300 K. Another order, even of nearly the same energy, can halve or double a heavy mass.", "These masses can depend strongly on the U, and with the same U two codes differed by a quarter in one of our tests. Real carriers in such a crystal may hop as small polarons, which are left out.", "The remaining notes are on the crystal's structure and ground state.", "In our tests on oxides, the gap in r²SCAN with a U missed measured ones by 0.5 eV on average, and was about as often too wide as too narrow.", "With spin–orbit coupling a gap in r²SCAN+U is usually too narrow, so it needn't be nearer the real one than the gap without.", "r²SCAN+U can choose the wrong magnetic order, or give one to a crystal that really has none."], "values": {"electron_mass_mₑ": 1.7, "electron_masses_by_direction_mₑ": {"along b": 0.96, "along a": 1.9, "along c": 4.4}, "electron_density_of_states_mass_mₑ": 1.4, "effective_density_of_conduction_states_at_300_K_per_cm3": 4e+19, "distance_to_the_next_conduction_band_of_its_spin_eV": 0.12, "hole_mass_mₑ": 0.81, "hole_masses_by_direction_mₑ": {"along b": 0.42, "along a": 0.81, "along c": 11}, "hole_density_of_states_mass_mₑ": 1.5, "effective_density_of_valence_states_at_300_K_per_cm3": 4.7e+19, "distance_to_the_next_valence_band_of_its_spin_eV": 0.0}, "structure": {"cell": {"a": 5.389, "b": 5.4, "c": 9.185}, "sites": [["Pb", "2a", 0, 0, 0], ["Bi", "2a", 0, 0, 0.4675], ["Fe", "2b", 0, 0.5, 0.2565], ["Ti", "2b", 0, 0.5, 0.774], ["O", "2b", 0, 0.5, 0.0576], ["O", "2b", 0, 0.5, 0.5841], ["O", "8e", 0.2444, 0.2447, 0.327]], "relaxed_in": "r²SCAN+U (U = 2.5 eV on Fe and 1.4 eV on Ti)", "starting_structure": "a calculated one from the Materials Project"}, "ground_state": {"method": "r²SCAN+U", "program": "dft", "energy_above_hull_meV_per_atom": 19, "magnetic_order": "antiferromagnetic"}, "notes_on_the_results": {"notes": ["The magnetic cell is twice as large as the crystal's primitive cell. That folds the bands, so the next band can be the same one, brought from another wavevector."]}, "run_times": {"this_property": ["r²SCAN+U single point with band energies, 6 runs (20 atoms, 150 k-points, spin-polarised): from 26 s (bands at 6 k-points) to 2.5 min (bands at 320 k-points) on 16 vCPUs (Intel Xeon), summing to 9.4 min.", "BoltzTraP2, band interpolation and Boltzmann transport (20 atoms, 8 bands, 451 irreducible k-points): 12 s on 4 vCPUs (Intel Xeon).", "Together these used 2.5 vCPU-hours."]}}